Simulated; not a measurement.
{"formula": "ScNiPtGa", "space_group": "P-6m2", "property": "optical response and colour of a metal", "method": {"name": "r²SCAN", "program": "dft", "known_error": "In our tests on 21 metals, its reflectance near 633 nm missed the measured one by 4 percentage points in the median, but by 19 to 28 in copper, TiN and AuAl₂, and in an earlier test by 38 in VN."}, "notes": ["The spectrum is that of independent particles, without local fields or spin–orbit coupling. The free electrons' damping isn't calculated, but taken as 0.1 eV. The transitions between bands are smeared by 0.1 eV, and their lifetimes, which would smooth peaks and dips, are left out.", "A reflectance is a flat surface's at normal incidence, and the colour is that of its mirror reflection in daylight. They and ε are means over polarisations. The film is free-standing and has that mean ε, and the sunlight is AM1.5G. The sphere is far smaller than the wavelength, and a value for a range is a mean over photon energy. The dip is the lowest clear local minimum from 390 to 750 nm, and its place is only rough.", "The lowest plasmon is taken as the first energy at which ε₁ rises through zero with an ε₂ under 2, or under 5 if that zero is sharp. The strongest peak of energy loss can lie far higher. Over 8 eV ε₁ often grazes zero, so the plasmon can be many eV wide, and another zero could have counted. Its energy hasn't been tested against measurement."], "values": {"unscreened_plasma_energy_of_free_electrons_eV": 4.59, "least_unscreened_plasma_energy_over_polarisations_eV": 3.53, "polarisation_of_plasmon_and_onset": "across c", "lowest_plasmon_eV": 13.88, "interband_onset_eV": null, "reflectance_percent": {"450 nm": 43, "550 nm": 50, "633 nm": 55, "650 nm": 56}, "permittivity_at_633_nm": {"ε1": -2.7, "ε2": 14}, "dip_in_reflectance": {"wavelength_nm": 470, "reflectance_percent": 41}, "interband_ε2": {"0.5 eV": 92, "0.75 eV": 44, "1 eV": 24, "1.25 eV": 21, "1.5 eV": 20, "2 eV": 14, "3 eV": 13, "5 eV": 7.5}, "plasmonic_quality_−ε1/ε2_at_633_nm": 0.19, "colour_CIELAB": {"L*": 76, "a*": 3, "b*": 7, "C*": 8}, "sunlight_absorbed_by_an_opaque_piece_percent": 41, "daylight_through_a_10_nm_film_percent": 33, "width_of_hyperbolic_range_eV": 0.0, "absorption_of_a_small_sphere_in_water_um2_per_um3": {"400 to 700 nm": 18, "700 to 1350 nm": 5.9}, "mean_interband_ε2_from_800_to_2500_nm": 34}, "structure": {"cell": {"a": 4.165, "c": 8.38}, "sites": [["Sc", "1a", 0, 0, 0], ["Sc", "1d", "1/3", "2/3", 0.5], ["Ni", "2g", 0, 0, 0.3408], ["Pt", "2h", "1/3", "2/3", 0.1703], ["Ga", "2i", "2/3", "1/3", 0.2684]], "relaxed_in": "r²SCAN", "starting_structure": "a calculated one from the Open Quantum Materials Database"}, "ground_state": {"method": "r²SCAN", "program": "dft", "energy_above_hull_meV_per_atom": 49, "magnetic_order": "none"}, "notes_on_the_results": {"notes": ["The free electrons' plasma energy is 4.59 eV (5.0 across c and 3.5 along c). The plasmon is given for light polarised across c, where the crystal conducts best. That polarisation's ε₁ first rises through zero at 2.54 eV, but with an ε₂ of 9.3 that is too damped to count as a plasmon. The lowest zero that is sharp, or has little loss, is the plasmon at 13.88 eV.", "Up to 8 eV, the mean ε₂ of the transitions between bands has a local peak of 14 at 2.9 eV. For light polarised across c, the ε₂ of the transitions between bands is already over 1 at 0.3 eV, the lowest energy that is looked at, so no onset is given. A clear window, in which it stays under 1 just above the plasmon, is looked for only where the plasmon lies under 5 eV.", "At 633 nm, by axis, ε is −6.9 + 14i across c and 5.7 + 16i along c. Depending on the polarisation, it reflects 60% across c and 46% along c, a contrast of 14 points.", "Between 0.5 and 5 eV, a small sphere of it in water absorbs with its most prominent peak at 2.50 eV, where its cross-section for each volume is 23 μm² per μm³ and ε is −0.97 + 9.4i for the polarisation that absorbs most. By 5 eV that cross-section has risen further, to 69. The sphere's plasmon needs ε₁ near −3.5 and a small ε₂.", "From 1.10 eV to 2.54 eV, ε₁ is negative for one polarisation and positive for another, and that is the widest of several such stretches. But to count as hyperbolic it has to be larger in size than ε₂ in both, and no such range is 0.05 eV wide. Within that stretch it comes nearest at 1.88 eV, where ε is −8.1 + 14i across c and 5.9 + 15i along c."]}, "run_times": {"this_property": ["r²SCAN single point with independent-particle optics (8 atoms, 726 k-points, 131 bands, k·p interpolation between the k-points): 2.5 min on 4 vCPUs (Intel Xeon)."]}}